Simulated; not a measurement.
{"formula": "Ni13As2", "space_group": "P-1", "property": "plasma frequency and Fermi velocity", "method": {"name": "r²SCAN", "program": "The DFT code and BoltzTraP2 26.3.1", "known_error": "In our tests on 28 metals, its plasma frequencies missed the measured ones by 13% in the median and were mostly too high, most of all in the magnets Fe and FeSn, at 1.7 and 2.6 times the measured."}, "notes": ["The sums over the Fermi surface are at 300 K, without spin–orbit coupling. The plasma frequency is Drude's, unscreened. All electrons are taken to have one mean free path λ, which isn't calculated. Correlations that make electrons heavier are left out.", "These are the figures of the magnetic order that is given, and can change much with that order.", "The remaining notes are on the crystal's structure and ground state.", "r²SCAN can give a metal moments that are too large, or that the real one lacks, and can choose the wrong order."], "caution": "Some of these results are doubtful; see the notes after them.", "values": {"plasma_frequency_eV": 3.19, "rms_fermi_velocity_1e5_m_per_s": 1.97, "resistivity_times_mean_free_path_1e-16_ohm_m2": 12.8, "lowest_plasma_frequency_eV": 2.92, "highest_plasma_frequency_eV": 3.63, "resistivity_times_mean_free_path_along_best_axis_1e-16_ohm_m2": 10.3, "resistivity_times_mean_free_path_along_worst_axis_1e-16_ohm_m2": 15.8, "spin_polarisation_of_current_percent": 53}, "structure": {"cell": {"a": 4.291, "b": 6.146, "c": 6.66, "alpha": 70.57, "beta": 83.71, "gamma": 88.85}, "sites": [["Ni", "1a", 0, 0, 0], ["Ni", "2i", 0.142, 0.2666, 0.1995], ["Ni", "2i", 0.2027, 0.4081, 0.8079], ["Ni", "2i", 0.2719, 0.5302, 0.3952], ["Ni", "2i", 0.3353, 0.667, 0.998], ["Ni", "2i", 0.376, 0.8053, 0.6007], ["Ni", "2i", 0.4652, 0.9342, 0.196], ["As", "2i", 0.0814, 0.1571, 0.6156]], "relaxed_in": "r²SCAN", "starting_structure": "a calculated one from the Alexandria database"}, "ground_state": {"method": "r²SCAN", "program": "dft", "energy_above_hull_meV_per_atom": 73, "magnetic_order": "ferromagnetic"}, "notes_on_the_results": {"notes": ["The plasma frequency is 3.63 eV at 15° from the normal to the bc plane, 2.98 at 17° from b and 2.92 at 9° from the normal to the ab plane, with a root mean square of 3.19.", "The resistivity times λ is 10.3 × 10⁻¹⁶ Ω m² at 19° from the normal to the bc plane, 13.4 at 20° from b and 15.8 at 8° from the normal to the ab plane, with a harmonic mean of 12.8.", "The mean plasma frequency is 2.79 eV for the majority spin and 1.55 eV for the minority spin, which add in squares. In these sums the two spins have 0.19 and 0.91 states per eV and atom, with root-mean-square velocities of 4.12 and 1.05 × 10⁵ m/s. With one relaxation time, the current's spin polarisation is 53%, in favour of the majority spin.", "A check of the slopes at some points suggests that the interpolation makes the plasma frequency about 4% too low."]}, "run_times": {"this_property": ["r²SCAN single point with band energies, 84 runs (15 atoms, 560 k-points, spin-polarised): from 60 s (bands at 303 k-points) to 6.8 min (bands at 297 k-points) on 16 vCPUs, summing to 3.0 h.", "BoltzTraP2, band interpolation and Boltzmann transport, 3 runs (15 atoms, 25 bands): from 7 s (246 irreducible k-points) to 17 s (1,718 irreducible k-points) on 4 vCPUs (AMD EPYC), summing to 32 s.", "BoltzTraP2, band interpolation and Boltzmann transport, 2 runs (15 atoms, 25 bands): 69 s (5,042 irreducible k-points) and 8.8 min (14,836 irreducible k-points) on 32 vCPUs (AMD EPYC).", "Together these used 54 vCPU-hours."]}}